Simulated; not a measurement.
{"formula": "MgZr4Rh5", "space_group": "P4/mmm", "property": "plasma frequency and Fermi velocity", "method": {"name": "r²SCAN", "program": "The DFT code and BoltzTraP2 26.3.1", "known_error": "In our tests on 28 metals, its plasma frequencies missed the measured ones by 13% in the median and were mostly too high, most of all in the magnets Fe and FeSn, at 1.7 and 2.6 times the measured."}, "notes": ["BoltzTraP2 interpolated the bands from 1890 irreducible k-points. The sums over the Fermi surface are at 300 K, without spin–orbit coupling. The plasma frequency is Drude's, unscreened. All electrons are taken to have one mean free path λ, which isn't calculated. Correlations that make electrons heavier are left out."], "values": {"plasma_frequency_eV": 4.63, "rms_fermi_velocity_1e5_m_per_s": 4.44, "resistivity_times_mean_free_path_1e-16_ohm_m2": 10.8, "lowest_plasma_frequency_eV": 2.83, "highest_plasma_frequency_eV": 5.31, "resistivity_times_mean_free_path_along_best_axis_1e-16_ohm_m2": 8.46, "resistivity_times_mean_free_path_along_worst_axis_1e-16_ohm_m2": 24.2}, "structure": {"cell": {"a": 3.297, "c": 15.821}, "sites": [["Mg", "1a", 0, 0, 0], ["Zr", "2g", 0, 0, 0.1924], ["Zr", "2g", 0, 0, 0.3987], ["Rh", "1d", 0.5, 0.5, 0.5], ["Rh", "2h", 0.5, 0.5, 0.1001], ["Rh", "2h", 0.5, 0.5, 0.2961]], "relaxed_in": "r²SCAN", "starting_structure": "a calculated one from the Alexandria database"}, "ground_state": {"method": "r²SCAN", "program": "dft", "energy_above_hull_meV_per_atom": 61, "magnetic_order": "none"}, "notes_on_the_results": {"notes": ["The plasma frequency is 5.31 eV in the ab plane and 2.83 along c, with a root mean square of 4.63. On their own k-mesh, these sums have 0.72 states per eV and atom at the Fermi level.", "The resistivity times λ is 8.46 × 10⁻¹⁶ Ω m² in the ab plane and 24.2 along c, with a harmonic mean of 10.8."]}, "run_times": {"this_property": ["r²SCAN single point with band energies (10 atoms, 288 k-points, bands at 56 k-points): 18 s on 4 vCPUs (AMD EPYC).", "r²SCAN single point with band energies, 9 runs (10 atoms, 288 k-points): from 9 s (bands at 128 k-points) to 25 s (bands at 945 k-points) on 16 vCPUs (AMD EPYC), summing to 2.7 min.", "BoltzTraP2, band interpolation and Boltzmann transport, 5 runs (10 atoms, 8 bands): from 5 s (56 irreducible k-points) to 30 s (1,890 irreducible k-points) on 4 vCPUs (AMD EPYC), summing to 54 s.", "Together these used 49 vCPU-minutes."]}}